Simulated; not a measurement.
{"material": "amorphous Al₀.₈Hf₀.₂O₁.₁₆N₀.₂₉ on GaN", "family": "amorphous insulators on GaN and silicon carbide", "design": {"channel": "GaN", "host": "Al", "guest": "Hf", "share": 0.2, "nitrogen": 0.2}, "what": "one cell of amorphous Al₀.₈Hf₀.₂O₁.₁₆N₀.₂₉", "formula": "Al40Hf10N14O59", "method": "Quenched from the melt with the learned potential PET-MAD, which also gave the vibrations, and relaxed with its cell in r²SCAN (our DFT code). The gap with vibrations is from one snapshot, so its difference from the gap at rest is noisy. A gap is at Γ. It passes over one filled level for every 20 anions, and up to as many empty ones that are spread over fewer than ten atoms. The optical permittivity is from r²SCAN in VASP.", "check_against_measurements": {"summary": "Barriers for holes were compared with 18 photoemission values from three groups, mostly of simple oxides on GaN. A change of insulator within one group's values was 0.63 eV off, against 1.03 eV for predicting no change, but among the metal oxides alone it was hardly better than predicting no change. Barriers for electrons failed the same check (1.6 eV off, no better than no change), and oxynitrides, the interface's own dipole and the other properties are unchecked.", "properties": {"barrier for holes": {"bar": "missed, with an error in a change of 0.63 eV, where 0.5 was allowed and predicting no change gives 1.03", "least_change_taken_as_resolved": "0.65 eV"}}, "failed": {"barrier for electrons": "an error in a change of 1.63 eV, against a bar of 0.50 and 1.60 for predicting no change"}}, "known_limit": "Against 12 measured cases on GaN and SiC, ten of this method's conduction edges were within about 0.8 eV, as often high as low. MgO's was about 3 eV too low, and that of an oxide of Al and Ti 1.5 eV too high. So a change in the barrier for electrons between insulators was no better than predicting none.", "caveats": ["By our own rule, a cell is partly crystallised if its cations' strongest Bragg peak is over half a perfect crystal's. Glassy ones have 0.15 to 0.4 of it, and some lie between.", "The hybrid's gaps of these glasses can miss those of real films by about 2 eV either way. Silica's is 9.9 eV against a measured 8.9 (Afanas'ev and Stesmans, 2000), and MgO's barriers on GaN are 2.3 eV for holes and 0.1 for electrons, against a measured 1.2 and 2.8 (Supardan and colleagues, 2019)."], "quench_ps": 13.8, "partly_crystallised": false, "gap_ev": {"r2scan": 4.103, "hse06": 5.041, "dielectric_dependent_pbe0": 6.262, "dielectric_dependent_pbe0_with_vibrations": 6.04}, "cations": {"Al": {"anions_around": 4.275, "median_bond_angstrom": 1.822}, "Hf": {"anions_around": 6.1, "median_bond_angstrom": 2.12}}, "largest_force_left_ev_angstrom": 0.033, "structure_from_learned_potential": {"lattice_angstrom": [[11.442, 0.0, 0.0], [0.0, 11.442, 0.0], [0.0, 0.0, 11.442]], "sites_fractional": [["O", 0.6655, 0.7098, 0.2116], ["O", 0.6002, 0.5125, 0.7433], ["N", 0.7434, 0.1356, 0.6912], ["O", 0.7357, 0.1019, 0.0369], ["Al", 0.8078, 0.453, 0.4921], ["O", 0.8955, 0.2309, 0.9198], ["Al", 0.0886, 0.5456, 0.5574], ["O", 0.299, 0.4272, 0.6926], ["Al", 0.384, 0.3101, 0.7523], ["O", 0.519, 0.2698, 0.6875], ["O", 0.4132, 0.6911, 0.7231], ["O", 0.739, 0.1424, 0.4231], ["Al", 0.3213, 0.4575, 0.5259], ["N", 0.8891, 0.5668, 0.1937], ["Al", 0.7517, 0.6206, 0.1281], ["N", 0.1259, 0.3921, 0.5081], ["Al", 0.1013, 0.6951, 0.8283], ["Al", 0.2827, 0.7562, 0.5567], ["Al", 0.5398, 0.9806, 0.8818], ["Al", 0.5612, 0.5496, 0.4088], ["Hf", 0.5731, 0.8793, 0.5766], ["Hf", 0.9729, 0.954, 0.1882], ["Al", 0.7551, 0.9658, 0.719], ["Al", 0.313, 0.4004, 0.0104], ["O", 0.2632, 0.8825, 0.0743], ["Al", 0.4649, 0.8155, 0.3625], ["Hf", 0.1243, 0.2029, 0.1579], ["O", 0.5332, 0.1329, 0.8612], ["Al", 0.7768, 0.2053, 0.5513], ["O", 0.8593, 0.9903, 0.8284], ["N", 0.7693, 0.8785, 0.5881], ["Al", 0.9443, 0.6731, 0.3031], ["O", 0.5781, 0.931, 0.0234], ["N", 0.0712, 0.0591, 0.784], ["Hf", 0.2181, 0.2205, 0.5649], ["O", 0.0748, 0.3138, 0.797], ["Al", 0.727, 0.8132, 0.309], ["Al", 0.9362, 0.5618, 0.02], ["O", 0.2672, 0.3134, 0.135], ["O", 0.2406, 0.6044, 0.5385], ["O", 0.243, 0.8364, 0.6845], ["O", 0.6086, 0.704, 0.5836], ["Al", 0.0016, 0.2937, 0.4598], ["Al", 0.1591, 0.1781, 0.8423], ["N", 0.6101, 0.8851, 0.3908], ["O", 0.5487, 0.0612, 0.5419], ["O", 0.7294, 0.3552, 0.5866], ["N", 0.1492, 0.0412, 0.2382], ["O", 0.3975, 0.0423, 0.1027], ["O", 0.0649, 0.3554, 0.2624], ["O", 0.0216, 0.9081, 0.023], ["Al", 0.9168, 0.406, 0.2171], ["Hf", 0.4996, 0.6165, 0.1537], ["O", 0.3943, 0.4862, 0.1094], ["O", 0.9549, 0.1437, 0.1473], ["O", 0.4698, 0.5169, 0.5325], ["O", 0.6047, 0.0613, 0.239], ["O", 0.2032, 0.4561, 0.9256], ["N", 0.5357, 0.2743, 0.1056], ["Hf", 0.7101, 0.5275, 0.8917], ["O", 0.9298, 0.2284, 0.5854], ["Al", 0.1227, 0.9395, 0.6792], ["Al", 0.5463, 0.2636, 0.9451], ["Hf", 0.1547, 0.7514, 0.0749], ["O", 0.2122, 0.0406, 0.5685], ["Al", 0.7631, 0.7074, 0.5607], ["O", 0.983, 0.4107, 0.0573], ["Al", 0.9765, 0.3615, 0.9126], ["O", 0.7922, 0.9093, 0.1961], ["O", 0.0431, 0.6549, 0.9693], ["N", 0.5978, 0.9505, 0.7417], ["O", 0.0737, 0.5939, 0.3783], ["N", 0.081, 0.5742, 0.7231], ["O", 0.4071, 0.1928, 0.2949], ["O", 0.806, 0.6516, 0.9874], ["Hf", 0.1209, 0.9946, 0.4223], ["O", 0.4103, 0.3359, 0.9026], ["Al", 0.6217, 0.0512, 0.3966], ["Al", 0.5777, 0.1159, 0.6942], ["Al", 0.4192, 0.8884, 0.0404], ["Al", 0.9972, 0.941, 0.8769], ["O", 0.0212, 0.9241, 0.5632], ["N", 0.0423, 0.786, 0.2303], ["O", 0.2369, 0.6631, 0.1996], ["Al", 0.4891, 0.1386, 0.1776], ["Al", 0.1468, 0.4504, 0.3532], ["O", 0.4039, 0.9049, 0.8838], ["Al", 0.9179, 0.5545, 0.7211], ["O", 0.0423, 0.8292, 0.7839], ["N", 0.6415, 0.5178, 0.0668], ["Al", 0.1714, 0.4519, 0.7798], ["O", 0.4516, 0.7401, 0.0595], ["O", 0.3652, 0.8927, 0.2847], ["O", 0.3526, 0.298, 0.5144], ["Al", 0.1642, 0.7208, 0.3204], ["Al", 0.8915, 0.8908, 0.4857], ["O", 0.7081, 0.5582, 0.4538], ["Al", 0.5154, 0.6068, 0.6546], ["O", 0.4815, 0.6614, 0.3306], ["N", 0.8465, 0.7501, 0.4084], ["Hf", 0.3985, 0.3549, 0.2482], ["O", 0.661, 0.3468, 0.8707], ["O", 0.1911, 0.8145, 0.4383], ["Hf", 0.9113, 0.1556, 0.7606], ["O", 0.2744, 0.202, 0.742], ["Al", 0.3359, 0.7905, 0.806], ["O", 0.1509, 0.1831, 0.9917], ["O", 0.0997, 0.1763, 0.4311], ["O", 0.8042, 0.6507, 0.701], ["Al", 0.2866, 0.9793, 0.1919], ["N", 0.8798, 0.4769, 0.858], ["O", 0.9277, 0.5158, 0.5673], ["Al", 0.6816, 0.9922, 0.1212], ["Al", 0.6375, 0.3629, 0.7132], ["O", 0.5612, 0.4433, 0.2875], ["O", 0.9505, 0.979, 0.3681], ["O", 0.2331, 0.728, 0.9001], ["Al", 0.8377, 0.203, 0.0659], ["O", 0.2998, 0.4565, 0.3568], ["O", 0.4166, 0.8135, 0.5106], ["O", 0.884, 0.3707, 0.3846], ["O", 0.7907, 0.3254, 0.157], ["Al", 0.6429, 0.3811, 0.1556]]}, "structure_after_r2scan": {"lattice_angstrom": [[11.77, -0.001, 0.06], [-0.001, 11.44, 0.093], [0.06, 0.093, 11.043]], "sites_fractional": [["O", 0.6685, 0.7101, 0.2111], ["O", 0.5908, 0.5141, 0.7452], ["N", 0.7445, 0.1338, 0.6908], ["O", 0.7453, 0.0951, 0.0374], ["Al", 0.8079, 0.457, 0.4941], ["O", 0.8986, 0.2287, 0.9214], ["Al", 0.0872, 0.5477, 0.554], ["O", 0.2983, 0.424, 0.6855], ["Al", 0.3826, 0.3081, 0.7527], ["O", 0.5155, 0.2714, 0.6826], ["O", 0.4021, 0.6968, 0.712], ["O", 0.7358, 0.1477, 0.4167], ["Al", 0.32, 0.4706, 0.5193], ["N", 0.8877, 0.568, 0.1941], ["Al", 0.7521, 0.6192, 0.1281], ["N", 0.1266, 0.3949, 0.5067], ["Al", 0.102, 0.6932, 0.8272], ["Al", 0.2909, 0.7617, 0.5572], ["Al", 0.5313, 0.9808, 0.8893], ["Al", 0.5649, 0.5483, 0.4104], ["Hf", 0.5719, 0.8799, 0.5797], ["Hf", 0.9639, 0.9557, 0.1901], ["Al", 0.7513, 0.9665, 0.7248], ["Al", 0.3153, 0.3973, 0.0198], ["O", 0.2625, 0.8769, 0.0728], ["Al", 0.4768, 0.815, 0.3519], ["Hf", 0.1248, 0.2029, 0.1677], ["O", 0.5337, 0.1341, 0.8638], ["Al", 0.7791, 0.2089, 0.5466], ["O", 0.861, 0.9872, 0.8281], ["N", 0.7697, 0.8745, 0.5952], ["Al", 0.9422, 0.6745, 0.3045], ["O", 0.5754, 0.9259, 0.0322], ["N", 0.0678, 0.061, 0.7834], ["Hf", 0.2207, 0.2311, 0.5523], ["O", 0.078, 0.3176, 0.7973], ["Al", 0.7299, 0.8099, 0.3117], ["Al", 0.933, 0.56, 0.0174], ["O", 0.2673, 0.3117, 0.1528], ["O", 0.2393, 0.6124, 0.536], ["O", 0.2461, 0.8455, 0.6846], ["O", 0.6063, 0.7055, 0.5909], ["Al", 0.0046, 0.3001, 0.4502], ["Al", 0.1559, 0.1793, 0.8406], ["N", 0.6154, 0.8855, 0.3909], ["O", 0.5507, 0.0623, 0.5418], ["O", 0.7301, 0.3564, 0.5892], ["N", 0.1555, 0.0364, 0.2369], ["O", 0.3932, 0.05, 0.0878], ["O", 0.059, 0.36, 0.2709], ["O", 0.0218, 0.9073, 0.0248], ["Al", 0.9138, 0.4064, 0.2176], ["Hf", 0.5056, 0.607, 0.1485], ["O", 0.3995, 0.478, 0.1193], ["O", 0.9576, 0.1449, 0.1542], ["O", 0.4671, 0.5202, 0.5328], ["O", 0.6017, 0.0607, 0.2359], ["O", 0.212, 0.4544, 0.9283], ["N", 0.5366, 0.2726, 0.1117], ["Hf", 0.7166, 0.5293, 0.8835], ["O", 0.9296, 0.2278, 0.5791], ["Al", 0.1247, 0.9414, 0.6793], ["Al", 0.545, 0.2666, 0.9465], ["Hf", 0.1458, 0.7564, 0.0745], ["O", 0.2034, 0.0491, 0.5674], ["Al", 0.7576, 0.7066, 0.5669], ["O", 0.9849, 0.4098, 0.0619], ["Al", 0.9783, 0.358, 0.915], ["O", 0.793, 0.9083, 0.1965], ["O", 0.0396, 0.6541, 0.9704], ["N", 0.5987, 0.9513, 0.7479], ["O", 0.0695, 0.5981, 0.385], ["N", 0.08, 0.5724, 0.7228], ["O", 0.4049, 0.1759, 0.2996], ["O", 0.8059, 0.6519, 0.9827], ["Hf", 0.1165, 0.9972, 0.421], ["O", 0.4105, 0.3346, 0.9057], ["Al", 0.6239, 0.0533, 0.3951], ["Al", 0.5817, 0.1166, 0.6963], ["Al", 0.4225, 0.8735, 0.058], ["Al", 0.9953, 0.9398, 0.8748], ["O", 0.0257, 0.9108, 0.563], ["N", 0.0374, 0.7919, 0.2387], ["O", 0.2185, 0.6588, 0.2008], ["Al", 0.4852, 0.1335, 0.174], ["Al", 0.1492, 0.4604, 0.3442], ["O", 0.4046, 0.8998, 0.8898], ["Al", 0.92, 0.5522, 0.723], ["O", 0.0459, 0.8286, 0.7844], ["N", 0.6466, 0.5142, 0.0674], ["Al", 0.1734, 0.4505, 0.7801], ["O", 0.4543, 0.7233, 0.0429], ["O", 0.4007, 0.8824, 0.2381], ["O", 0.3511, 0.3086, 0.484], ["Al", 0.1575, 0.7243, 0.3264], ["Al", 0.8931, 0.8868, 0.4921], ["O", 0.7065, 0.5603, 0.4583], ["Al", 0.5085, 0.6095, 0.6571], ["O", 0.4888, 0.6596, 0.3286], ["N", 0.8454, 0.7484, 0.4132], ["Hf", 0.3992, 0.3447, 0.271], ["O", 0.6595, 0.3473, 0.8686], ["O", 0.2049, 0.8258, 0.4305], ["Hf", 0.9085, 0.1532, 0.7588], ["O", 0.2721, 0.2042, 0.7376], ["Al", 0.333, 0.7927, 0.8104], ["O", 0.1505, 0.1888, 0.9954], ["O", 0.1028, 0.1832, 0.4186], ["O", 0.7957, 0.635, 0.7094], ["Al", 0.2907, 0.9815, 0.1834], ["N", 0.8825, 0.473, 0.8631], ["O", 0.928, 0.5169, 0.5662], ["Al", 0.6811, 0.9892, 0.1218], ["Al", 0.629, 0.3667, 0.7098], ["O", 0.5624, 0.4349, 0.2973], ["O", 0.947, 0.9858, 0.3735], ["O", 0.2294, 0.7241, 0.8997], ["Al", 0.8389, 0.1998, 0.0717], ["O", 0.2962, 0.472, 0.3508], ["O", 0.4198, 0.8215, 0.5012], ["O", 0.8794, 0.3718, 0.3851], ["O", 0.7901, 0.3239, 0.1579], ["Al", 0.6431, 0.3755, 0.1604]]}, "run_times": ["r²SCAN and HSE06 on the channel's crystal in our DFT code (4 atoms): 11 s on 16 vCPUs (Intel Xeon).", "melt, quench and vibrations of the glass with PET-MAD, 6 runs (123 atoms): 2,396 to 3,025 s each on 4 vCPUs (AMD EPYC).", "r²SCAN relaxation of the glass in our DFT code, 6 runs (123 atoms): 190 to 722 s each on 16 vCPUs (Intel Xeon).", "levels of the glass in our DFT code, once with HSE06 and twice with dielectric-dependent PBE0, 6 runs (123 atoms): 408 to 781 s each on 16 vCPUs (Intel Xeon).", "melt and quench of the insulator on the channel with PET-MAD, 10 runs (299 atoms): 729 to 2,832 s each on 16 vCPUs (AMD EPYC, Intel Xeon).", "r²SCAN relaxation of the stack in our DFT code, 10 runs (389 atoms): 439 to 1,139 s each on 16 vCPUs (AMD EPYC, Intel Xeon)."]}